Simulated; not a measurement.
{"formula": "Sc2Ge2O7", "space_group": "C2/m", "property": "orbital make-up of the electronic states", "method": {"name": "r²SCAN, with Löwdin's projections of the states", "program": "our DFT code", "known_error": "In our tests on 61 crystals, our DFT code and VASP agreed within 0.05 eV on a centre and 1 point on a share nine times in ten, but another choice of orbitals often changes a share by 10 to 60% of itself, and typically moves a centre by 0.1 eV, or by 0.3 for an early metal's d and 0.7 for a metal's p."}, "notes": ["Our DFT code projects the states on free atoms' orbitals, made orthogonal by Löwdin's method, and our own script averages over energy, so counts and shares are approximate.", "A shell's centre is the mean energy of the middle 80% of its filled states, over all its element's atoms, and its marks are the means around their 10% and 90% points. Its count includes its share of the bonds, so a formally empty shell has one too.", "What a shell has below the lowest energy that is counted, as in the 2s bands of N, O and F, is left out, so its count can be short.", "Energies are from the valence-band top, and states are counted down to −12 eV, or −17 for Ge 4s. A shell may have gaps between its marks, so its centre is a mean and needn't be a level. Weight in a distant band can pull a mark far out, and the centre too.", "The shares of the highest filled and the lowest empty state are means over any states that are degenerate with them. Those within 0.3 eV can differ, since a flatter band nearby can outweigh that state.", "The rest of the states lies in shells that aren't named, such as most elements' outer s, or in no orbital, as between the atoms. Most metals' empty p shells aren't projected on, so their neighbours' counts and shares take in part of that weight.", "The d shell of Sc is wide enough to take in part of the neighbours' states, so its weight in the filled states can be too high.", "The remaining notes are on the crystal's structure and ground state.", "The gap in r²SCAN is typically 20 to 30% too narrow, by our tests."], "structure": {"cell": {"a": 6.567, "b": 8.7, "c": 4.921, "beta": 102.69}, "sites": [["Sc", "4g", 0, 0.3094, 0], ["Ge", "4i", 0.2368, 0, 0.4037], ["O", "2c", 0, 0, 0.5], ["O", "4i", 0.4128, 0, 0.7295], ["O", "8j", 0.2382, 0.1669, 0.2045]], "relaxed_in": "r²SCAN", "starting_structure": "a calculated one from the Open Quantum Materials Database"}, "values": {"filled_shells": {"Sc 3d": {"electrons_per_atom": 1.1, "centre_eV": -2.36, "lower_mark_eV": -4.7, "upper_mark_eV": -0.8}, "Ge 4s": {"electrons_per_atom": 0.5, "centre_eV": -6.81, "lower_mark_eV": -7.8, "upper_mark_eV": -4.8}, "Ge 4p": {"electrons_per_atom": 0.9, "centre_eV": -3.75, "lower_mark_eV": -5.1, "upper_mark_eV": -2.1}, "O 2p": {"electrons_per_atom": 5.0, "centre_eV": -1.94, "lower_mark_eV": -4.9, "upper_mark_eV": -0.3}}, "shares_within_0.3_eV_of_the_valence_band_top_percent": {"O 2p": 97, "Sc 3d": 2, "the rest": 1}, "shares_within_0.3_eV_of_the_conduction_band_bottom_percent": {"Sc 3d": 77, "Ge 4s": 10, "O 2p": 5, "Ge 4p": 1, "the rest": 6}, "shares_of_the_highest_filled_state_percent": {"O 2p": 98, "Sc 3d": 1, "the rest": 1}, "shares_of_the_lowest_empty_state_percent": {"Sc 3d": 91, "Ge 4s": 4, "O 2p": 3, "the rest": 2}}, "ground_state": {"method": "r²SCAN", "program": "our DFT code", "energy_above_hull_meV_per_atom": 10, "magnetic_order": "none"}, "notes_on_the_results": {"notes": ["The remaining notes are on the crystal's structure and ground state.", "The crystal lies 10 meV per atom above another structure of this formula, one from the Materials Project in space group Fd-3m."]}, "run_times": {"this_property": ["Our DFT code, r²SCAN single point with density of states (11 atoms, 5×5×5 k-mesh, 1,452-point k-mesh for the density of states): 18 s on 16 vCPUs (AMD EPYC)."]}}